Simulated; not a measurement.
{"formula": "BeSiP2", "space_group": "I-42d", "property": "point defect", "of": {"defect": "P on Si's site"}, "method": {"name": "HSE06 supercell at one k-point, with the atoms held where r²SCAN left them after a search in PBEsol, and corrected for its size", "program": "VASP 6.6.1, with our DFT code for the band gap and the permittivities, and pydefect 0.10.1 for the correction"}, "notes": ["Charges from +1 to −1 were calculated, in a supercell of 48 atoms whose images lie 9.6 Å apart. There, at one mean-value k-point, away from Γ, VASP relaxed nine defect structures with PBEsol, and then, with r²SCAN, the best at each charge that the defect held. A relaxation stops, often at its first step in the second functional, once it is predicted to gain under 4 meV more in the first or 8 meV in the second, and that gain is counted. One that runs out of steps may have up to 50 meV left. The size correction (after Kumagai and Oba) uses a static permittivity of 9.7 to 10.1 by axis.", "Only the nearest neighbours are listed, so longer bonds may be left out.", "The remaining notes are on the crystal's structure and ground state.", "The gap in r²SCAN is typically 20 to 30% too narrow, by our tests."], "caution": "Some of these results are doubtful; see the notes after them.", "structure": {"cell": {"a": 5.117, "c": 10.201}, "sites": [["Be", "4a", 0, 0, 0], ["Si", "4b", 0, 0, 0.5], ["P", "8d", 0.2367, 0.25, 0.125]], "relaxed_in": "r²SCAN", "starting_structure": "a calculated one from the Alexandria database"}, "values": {"host_band_gap_eV": 1.87, "stable_charges": [1, 0], "transition_levels": [{"charges": "+1/0", "above_valence_band_eV": null, "below_conduction_band_eV": null}]}, "ground_state": {"method": "r²SCAN", "program": "our DFT code", "energy_above_hull_meV_per_atom": 0, "magnetic_order": "none"}, "notes_on_the_results": {"notes": ["VASP then ran HSE06 on three of the defect's structures and on the perfect cell, with the atoms held. Those are the states that were stable in r²SCAN or might become so, and the hybrid hasn't tested any other charge. The valence-band top is the perfect cell's highest level, moved by r²SCAN's step from its k-point to the true top, and the gap of 1.9 eV is HSE06's by our DFT code.", "A carrier is widely spread in the hybrid. In so small a cell its exchange with itself and the size correction then make its level too deep, so that isn't settled.", "As the Fermi level rises through the gap, the defect's charge goes from +1 to 0. (+1/0) isn't settled, and came out 1.80 eV above the valence-band top and 0.07 eV below the conduction-band bottom. No negative state was found to be stable in the gap (though the crossing (0/−1) lies only 0.29 eV inside the conduction band).", "Counting from the valence-band top, the study from r²SCAN's energies, in the same gap, has (+1/0) at 1.81 eV.", "At a charge of +1, it has 4 P at 2.22 Å, where Si had 4 P at 2.25 Å. At a charge of 0, with one unpaired electron and 68% of the atoms' spin on four P, it has 4 P at 2.24 to 2.28 Å, where Si had 4 P at 2.25 Å.", "At a charge of 0 a carrier has a wide orbital, which in so small a cell gains up to 0.16 eV too much by exchange with itself, so it may be bound that much less."], "on_the_method": {"known_error": "This sort of defect wasn't checked systematically, but donors' levels deeper than 0.1 eV were 0.3 eV from measured ones on average, and anion vacancies' 0.5 eV."}}, "run_times": {"this_property": ["Our DFT code, r²SCAN single point (8 atoms, 75 k-points): 4 s on 4 vCPUs (Intel Xeon 6975P-C).", "Our DFT code, HSE06 single point with band energies (8 atoms, 147 k-points, bands at 2 k-points): 4.2 min on 16 vCPUs (Intel Xeon).", "Our DFT code, r²SCAN single point with band energies (8 atoms, 147 k-points, bands at 4 k-points): 6 s on 4 vCPUs (Intel Xeon).", "Our DFT code, r²SCAN DFPT Γ-point phonons, permittivity and Born charges with their ground state (8 atoms, 200 k-points, 600-point k-mesh for the density and further k-points of its own for the field's response): 17 s on 16 vCPUs (AMD EPYC).", "pydefect, finite-size charge corrections, 11 runs: 2 to 3 s each on 4 vCPUs (AMD EPYC), summing to 32 s.", "Its runs, timed or not, include those on the perfect crystal, and the semilocal search for the defect's structures."]}}